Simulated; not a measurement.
{"formula": "KMgPO4·H2O", "space_group": "Pmn2_1", "property": "surface energy and band edges", "of": {"face": "(0 1 0)", "termination": "K, with O at 0.55 Å beneath it as cut"}, "method": {"name": "r²SCAN on a slab, with HSE06 for the band edges that are marked so", "program": "dft", "known_error": "In our tests on ten faces, ionisation energies were on average 0.4 eV off in HSE06 and 0.8 in r²SCAN, and up to 1.1 and 1.7 too low (MgO), and seven faces' affinities 0.3 and 0.4 eV off on average, and up to 0.9 and 1.2; the surface energy is untested."}, "notes": ["The band edges are the crystal's own, and leave out the face's states in the gap.", "The cut breaks 22.6 K–O (2.66 to 3.03 Å) bonds per nm², for the two new faces together.", "The slab is bare and stoichiometric. A learned potential (PET-OMat) chose its cut and starting positions, from which r²SCAN relaxed it, with its middle held. A reconstruction may have been missed.", "The remaining notes are on the crystal's structure and ground state.", "The gap in r²SCAN is typically 20 to 30% too narrow, by our tests."], "structure": {"cell": {"a": 5.575, "b": 8.227, "c": 4.753}, "sites": [["K", "2a", 0, 0.0414, 0], ["Mg", "2a", 0, 0.4831, 0.1261], ["H", "4b", 0.1394, 0.3017, 0.5499], ["P", "2a", 0, 0.7105, 0.5575], ["O", "2a", 0, 0.2887, 0.4278], ["O", "2a", 0, 0.6798, 0.8748], ["O", "2a", 0, 0.8915, 0.4952], ["O", "4b", 0.2204, 0.6239, 0.4174]], "relaxed_in": "r²SCAN", "starting_structure": "a measured one from the Crystallography Open Database", "slab": {"atoms": 60, "thickness_A": 24.7, "surface_cell": {"a": 4.75, "b": 5.57, "gamma": 90.0}}}, "values": {"surface_energy_J_per_m2": 0.46, "ionisation_energy_eV": 5.16, "electron_affinity_eV": -0.68, "ionisation_energy_hse06_eV": 6.01, "electron_affinity_hse06_eV": -0.95, "filled_surface_states_above_valence_top_eV": 0.42, "tensile_surface_stress_averaged_over_directions_N_per_m": 0.6, "outer_atoms_move_out_from_slab_middle_A": {"K": -0.32}}, "ground_state": {"method": "r²SCAN", "program": "dft", "energy_above_hull_meV_per_atom": 0, "magnetic_order": "none"}, "notes_on_the_results": {"notes": ["The slab's lowest empty level lies 0.9 eV below the crystal's conduction band. It isn't counted as a state of the face, since it is bound by under 0.7 eV, if at all, and so probably spreads into the vacuum."]}, "run_times": {"this_property": ["The learned potential PET-OMat, first guess at the structure, which DFT may not use (20 atoms): 12 s on 4 vCPUs (AMD EPYC).", "The learned potential PET-OMat, screening and relaxations of candidate slabs, 3 runs (at most 128 atoms): from 2.7 min (1 face) to 19 min (12 faces) on 16 vCPUs (AMD EPYC), summing to 27 min.", "r²SCAN relaxation in a fixed cell, 6 runs (cell with vacuum): from 15 s (40 atoms, 12 k-points, 6 steps) to 67 s (100 atoms, 8 k-points, 8 steps) on 16 vCPUs (AMD EPYC), summing to 3.2 min.", "r²SCAN single point, 6 runs: from 13 s (20 atoms, 60 k-points) to 41 s (40 atoms, 20 k-points, cell with vacuum) on 4 vCPUs (AMD EPYC), summing to 2.3 min.", "r²SCAN single point, 6 runs (cell with vacuum): from 15 s (60 atoms, 6 k-points) to 36 s (100 atoms, 15 k-points) on 16 vCPUs (AMD EPYC), summing to 2.4 min.", "r²SCAN single point with band energies, 3 runs (cell with vacuum): from 55 s (60 atoms, 20 k-points, bands at 28 k-points) to 89 s (100 atoms, 15 k-points, bands at 18 k-points) on 16 vCPUs (AMD EPYC), summing to 3.4 min.", "r²SCAN single point with band energies, 2 runs (20 atoms, bands at 1 k-point): 11 s (54 k-points) and 12 s (24 k-points) on 4 vCPUs (AMD EPYC).", "HSE06 single point with band energies (20 atoms, 24 k-points, bands at 2 k-points): 18 s on 16 vCPUs (AMD EPYC).", "HSE06 single point, 3 runs (cell with vacuum): from 31 s (40 atoms, 9 k-points) to 76 s (60 atoms, 6 k-points) on 16 vCPUs (AMD EPYC), summing to 2.4 min.", "Together these used 10 vCPU-hours.", "These runs were for 3 cuts of its faces together."]}}